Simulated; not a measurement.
{"formula": "K3OCl", "space_group": "Pnma", "property": "band gap under pressure", "method": {"name": "r²SCAN+rVV10, from cells of slightly less and more volume with the shape and atoms relaxed, at 0 K", "program": "dft", "known_error": "In our tests of r²SCAN on nine mostly stiff crystals without moments, the gap's dE/d ln V was on average 1.0 eV from the measured one and its dE/dP 7 meV per GPa, though a soft crystal's error per GPa can be many times that."}, "notes": ["The remaining notes are on the crystal's structure and ground state.", "The gap in r²SCAN+rVV10 is typically 20 to 30% too narrow, by our tests."], "caution": "The crystal's structure or ground state is in some doubt; see the notes after the results.", "values": {"gap_slope_with_pressure_meV_per_GPa": 72.4, "gap_slope_with_log_volume_eV": -1.79, "least_direct_gap_slope_with_log_volume_eV": -1.79, "hydrostatic_bulk_modulus_GPa": 24.7}, "structure": {"cell": {"a": 7.265, "b": 10.146, "c": 7.09}, "sites": [["K", "4c", 0.022, 0.25, 0.0721], ["K", "8d", 0.2082, 0.0383, 0.7069], ["O", "4a", 0, 0, 0], ["Cl", "4c", 0.4532, 0.25, 0.9876]], "relaxed_in": "r²SCAN+rVV10", "starting_structure": "a calculated one from the Materials Project"}, "ground_state": {"method": "r²SCAN+rVV10", "program": "dft", "energy_above_hull_meV_per_atom": 23, "band_gap_eV": 1.48, "magnetic_order": "none"}, "notes_on_the_results": {"notes": ["With 2% less and more volume (steps of 0.02 in ln V), and the shape and atoms relaxed, the pressure changes by +0.51 and −0.47 GPa, which is a bulk modulus of 24.7 GPa. Each 1% of volume changes a by 0.34%, b by 0.28% and c by 0.38%.", "The r²SCAN+rVV10 gap changes by +36 meV when squeezed and by −35 meV when stretched, so dE/d ln V is −1.79 eV and dE/dP is 72.4 meV per GPa.", "The gap stays direct, so the least direct gap has nearly the same slope.", "The remaining notes are on the crystal's structure and ground state.", "Only estimates put some other structures of this formula higher, so one may still be lower. They rest on stored DFT results in the DFT code's r²SCAN, shifted by a fit to the scale of the DFT code's r²SCAN+rVV10. Only the shift depends on structures that a learned potential relaxed."]}, "run_times": {"this_property": ["r²SCAN+rVV10 relaxation in a fixed cell, 6 runs (20 atoms, 72 k-points): from 11 s (1 step) to 16 s (3 steps) on 16 vCPUs (AMD EPYC), summing to 84 s.", "r²SCAN+rVV10 single point with band energies, 3 runs (20 atoms, 24 k-points, bands at 33 k-points): 10 to 11 s each on 16 vCPUs (AMD EPYC), summing to 32 s.", "Together these used 31 vCPU-minutes."]}}